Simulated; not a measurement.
{"formula": "Ag3In", "space_group": "Pm-3m", "property": "Bader charges", "method": {"name": "r²SCAN, with Bader's analysis of the density", "program": "our DFT code", "known_error": "In our tests on over 100 crystals, our DFT code's and VASP's mean charges of an element differed by 0.01 e in the median, and by about 0.3 e at most, in perchlorates, where our DFT code's match a calculation with all the electrons."}, "notes": ["A Bader charge is not an oxidation state: in a salt it's usually smaller, and in an alloy it also counts how the atoms share the space.", "Our own script averages the atoms' charges, and gives any maximum of the density on a bond between two like atoms of a non-metal or metalloid to those atoms.", "Electrons between the atoms, as in an electride, count as an atom's unless the density has a maximum there.", "The remaining notes are on the crystal's structure and ground state.", "A real form can lie above another if it is made at high pressure or temperature. DFT can also misrank two forms, as r²SCAN puts rutile above anatase, and hcp Co above bcc."], "caution": "The crystal's structure or ground state is in some doubt; see the notes after the results.", "structure": {"cell": {"a": 4.186}, "sites": [["Ag", "3c", 0, 0.5, 0.5], ["In", "1a", 0, 0, 0]], "relaxed_in": "r²SCAN", "starting_structure": "a measured one from the Crystallography Open Database"}, "values": {"mean_charges_e": {"Ag": -0.15, "In": 0.44}, "mean_basin_volumes_Å3": {"Ag": 18.3, "In": 18.4}}, "ground_state": {"method": "r²SCAN", "program": "our DFT code", "energy_above_hull_meV_per_atom": 13, "magnetic_order": "none"}, "notes_on_the_results": {"notes": ["The remaining notes are on the crystal's structure and ground state.", "The crystal lies 13 meV per atom above another structure of this formula, one built by analogy with a form of Au₃In, in space group Pmmn."]}, "run_times": {"this_property": ["Our DFT code, r²SCAN single point with Bader charges (4 atoms, 2,916 k-points): 5 s on 4 vCPUs (AMD EPYC)."]}}